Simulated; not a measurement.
{"formula": "La4RuAg", "space_group": "C2/c", "property": "orbital make-up of the electronic states", "method": {"name": "r²SCAN, with Löwdin's projections of the states", "program": "our DFT code", "known_error": "In our tests on 61 crystals, our DFT code and VASP agreed within 0.05 eV on a centre and 1 point on a share nine times in ten, but another choice of orbitals often changes a share by 10 to 60% of itself, and typically moves a centre by 0.1 eV, or by 0.3 for an early metal's d and 0.7 for a metal's p."}, "notes": ["Our DFT code projects the states on free atoms' orbitals, made orthogonal by Löwdin's method, and our own script averages over energy, so counts and shares are approximate.", "A shell's centre is the mean energy of the middle 80% of its filled states, over all its element's atoms, and its marks are the means around their 10% and 90% points. Its count includes its share of the bonds, so a formally empty shell has one too.", "Energies are from the Fermi level, and states are counted down to −12 eV, or −17 for La 5d. A shell may have gaps between its marks, so its centre is a mean and needn't be a level. Weight in a distant band can pull a mark far out, and the centre too.", "Densities of states are of both spins, and are converged to about 5%, except beside narrow peaks and in dips. Those at the Fermi level are averaged over about 0.1 eV, so beside a steep edge they take in its tail.", "The rest of the states lies in shells that aren't named, such as most elements' outer s, or in no orbital, as between the atoms. Most metals' empty p shells aren't projected on, so their neighbours' counts and shares take in part of that weight.", "The d shell of La is wide enough to take in part of the neighbours' states, so its weight in the filled states and at the Fermi level can be too high.", "The f shell of La is empty in the free atom, so its count is mixed in from other states, and its weight in the filled states and at the Fermi level depends much on the projection."], "caution": "The crystal's structure or ground state is in some doubt; see the notes after the results.", "values": {"filled_shells": {"La 5d": {"electrons_per_atom": 2.2, "centre_eV": -1.49, "lower_mark_eV": -3.2, "upper_mark_eV": -0.2}, "La 4f": {"electrons_per_atom": 0.2, "centre_eV": -1.76, "lower_mark_eV": -3.4, "upper_mark_eV": -0.2}, "Ru 4d": {"electrons_per_atom": 7.3, "centre_eV": -2.43, "lower_mark_eV": -2.9, "upper_mark_eV": -1.8}, "Ag 4d": {"electrons_per_atom": 9.7, "centre_eV": -5.27, "lower_mark_eV": -5.3, "upper_mark_eV": -5.2}}, "states_at_the_fermi_level_per_eV_per_atom": 1.04, "mean_states_per_eV_per_atom_in_ranges_from_the_fermi_level": {"−1.5 to 0 eV": 0.77, "−0.3 to 0 eV": 1.02, "0 to 0.3 eV": 1.22, "0 to 1.5 eV": 1.43}, "shares_at_the_fermi_level_percent": {"La 5d": 73, "La 4f": 6, "Ru 4d": 3, "Ag 4d": 1, "the rest": 16}, "states_at_the_fermi_level_per_eV_per_atom_of_its_element": {"La 5d": 1.15, "La 4f": 0.094, "Ru 4d": 0.21, "Ag 4d": 0.06}}, "structure": {"cell": {"a": 9.378, "b": 14.822, "c": 7.052, "beta": 126.3}, "sites": [["La", "8f", 0.1599, 0.2169, 0.163], ["La", "8f", 0.2337, 0.0359, 0.7418], ["Ru", "4e", 0, 0.0982, 0.25], ["Ag", "4e", 0, 0.6215, 0.25]], "relaxed_in": "r²SCAN", "starting_structure": "a calculated one from the Alexandria database"}, "ground_state": {"method": "r²SCAN", "program": "our DFT code", "energy_above_hull_meV_per_atom": 80, "magnetic_order": "none"}, "notes_on_the_results": {"notes": ["Within 1.5 eV of the Fermi level the density of states, per eV and atom and averaged over about 0.1 eV, is highest (2.05) at the upper end of that range. Within 1.5 eV of the Fermi level it is lowest (0.35) at the lower end of that range.", "The remaining notes are on the crystal's structure and ground state.", "Another structure of this formula, one from Alexandria in space group F-43m, lies 61 meV per atom below the crystal."]}, "run_times": {"this_property": ["Our DFT code, r²SCAN single point with density of states (12 atoms, 6×6×6 k-mesh, 11×11×11 k-mesh for the density of states): 3.3 min on 16 vCPUs (Intel Xeon)."]}}